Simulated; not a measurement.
{"formula": "FeIr3", "space_group": "Imm2", "property": "magnetocrystalline anisotropy and orbital moments", "method": {"name": "r²SCAN with spin–orbit coupling, in the projected form, by second variation, summed by tetrahedra", "program": "dft", "known_error": "On 20 ferromagnetic metals in our tests, given their measured structures and orders, it had the measured easy direction for 16 and the anisotropy constant within a factor of two for 10, but another order can reverse its sign. r²SCAN has no unique form for spins that can tilt. On 60 random magnets with small cells, in the DFT code but with smearing, older PAW data and coarser k-meshes, the spin–orbit part in its multicollinear form, which we trust less, differed from the projected form's by a median of 21%, and had the other sign for 6. In the projected form, second variation came within 10% of self-consistent runs for 56 of the 58 of those that had both."}, "notes": ["With so heavy an element, second variation can be a third off a self-consistent result.", "The anisotropy is for 0 K, and includes the dipolar energy. We haven't tested the orbital moments against measurements.", "An element's sites are numbered as they come in the structure.", "The remaining notes are on the crystal's structure and ground state.", "r²SCAN puts the magnetic metals Cr, Fe and Co too low in energy beside many of their compounds, so one that has been made can seem unstable, most of all where that element is among its competing phases.", "A non-collinear magnetic order, of which none was calculated, may be lower.", "r²SCAN can give a metal moments that are too large, or that the real one lacks, and can choose the wrong order."], "structure": {"cell": {"a": 2.718, "b": 8.65, "c": 4.703}, "sites": [["Fe", "2a", 0, 0, 0], ["Ir", "2b", 0, 0.5, 0.0025], ["Ir", "4d", 0, 0.2494, 0.6763]], "relaxed_in": "r²SCAN", "starting_structure": "a calculated one from the Alexandria database"}, "values": {"anisotropy_constant_MJ_per_m3": 5.93, "anisotropy_energy_meV_per_magnetic_atom": 2.0, "easy_axis": "b", "hard_axis": "a", "direction_is_clear_of_the_k_point_error": true, "orbital_moments_μB": {"spins along b": {"Fe": 0.106, "Ir1": 0.035, "Ir2": -0.004}, "spins along c": {"Fe": 0.091, "Ir1": 0.013, "Ir2": -0.002}}}, "ground_state": {"method": "r²SCAN", "program": "dft", "energy_above_hull_meV_per_atom": 1, "magnetic_order": "antiferromagnetic"}, "notes_on_the_results": {"notes": ["In the calculated order, spins are parallel out to 4.70 Å, and opposed in all of the Fe–Fe pairs at 5.11 Å and in none at 5.43 Å. The real crystal's pattern can be another.", "Spin–orbit coupling is added to the collinear state by second variation. In r²SCAN the spin moments within atomic spheres are Fe ±3.28, Ir1 ±0.29 μB.", "The easiest direction is b. Spins along c cost 2.05 meV per magnetic atom more, and along a, the hardest, 3.01. The barrier between the first two is K = 5.93 MJ/m³, to within about 0.35 from the k-points and how they are summed.", "In meV per magnetic atom, the energy along c less that along b is made of +2.13 from spin–orbit coupling in second variation with smearing, +0.00 from removing the smearing and −0.09 from the dipolar fields between the atoms (without a sample's shape). Half the change in each element's spin–orbit energy is Fe +0.37, Ir +1.54. That splits what two elements cause together equally between them, and would add up to the first part if second order were exact.", "Orbital moments are means over a site's atoms, projected on orthogonalised (Löwdin) atomic orbitals, in second variation, and positive where parallel to the atom's spin.", "The dipolar part is summed over the spin density of the run without spin–orbit coupling. It leaves out each atom's field on itself, taking an atom to be all the points that lie nearest to it.", "In its projected form, r²SCAN sees the spin density only along the direction that is being tested, so a tilt of the spins away from that direction has no exchange field.", "The finest k-mesh has 10,368 points. The directions' energies are summed on it by tetrahedra, which have no smearing but converge more slowly with the k-mesh. The density, the spin and orbital moments and the elements' shares have a Gaussian smearing of 0.1 eV. The PAW data and the cutoff, of 627 eV, are the defaults of the DFT code."]}, "run_times": {"this_property": ["r²SCAN single point (8 atoms, 384 k-points, spin-polarised): 27 s on 4 vCPUs (Intel Xeon).", "NumPy and SciPy, dipolar sum over the spin density: 3 s on 4 vCPUs (Intel Xeon).", "r²SCAN single point with force-theorem magnetic anisotropy, continued from the converged state, 2 runs (8 atoms, 384 k-points, spin-polarised): 7.7 min (3,072-point k-mesh for the non-self-consistent bands) and 20 min (10,368-point k-mesh for the non-self-consistent bands) on 4 vCPUs (Intel Xeon).", "Together these used 1.9 vCPU-hours."]}}